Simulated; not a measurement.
{"formula": "TiFe2P2", "space_group": "P-3m1", "property": "magnetic ground state among collinear orders", "method": {"name": "r²SCAN", "program": "dft", "known_error": "On metals of V to Ni other than oxides and halides in our tests, it told rightly whether a magnet has a net moment or is an antiferromagnet in 82 of 96, made strong magnets' net moments 14% too large on average, and gave moments to 13 of 22 that have no magnetic order. Its competing phases and elements may have used any of our builds. Put on one zero, their energies agreed within 0.13 meV per atom in nine of ten, but about one magnetic run in fifty ended in another state."}, "notes": ["The moments are spins alone, and a site's is that within a sphere whose radius is about 0.4 of its atom's shortest bond.", "r²SCAN puts the magnetic metals Cr, Fe and Co too low in energy beside many of their compounds, so one that has been made can seem unstable, most of all where that element is among its competing phases.", "Plain r²SCAN's moments in the antiferromagnetic metals that we tested were about right where the measured ones are large, but 1 to 2 μB too high where those are about 2 μB or less. Plain r²SCAN also gives moments, small or large, to many metals that have no magnetic order."], "caution": "Some of these results are doubtful; see the notes after them.", "structure": {"cell": {"a": 3.704, "c": 5.725}, "sites": [["Ti", "1a", 0, 0, 0], ["Fe", "2d", "1/3", "2/3", 0.3478], ["P", "2d", "1/3", "2/3", 0.7448]], "relaxed_in": "r²SCAN", "starting_structure": "a guess, made by putting other elements into a known structure and scaling its cell"}, "values": {"magnetic_order": "antiferromagnetic", "kind_of_order_is_decided_in_this_method": true, "net_moment_μB_per_formula_unit": 0.0, "site_moments_μB": {"Fe": [1.9, -1.9]}, "list_of_orders": [{"order": "the ground state's order (spins opposed in 2/3 of the Fe–Fe pairs at 2.76 Å and 2/3 at 4.52 Å)", "energy_meV_per_magnetic_atom": -55}, {"order": "spins opposed in 2/3 of the Fe–Fe pairs at 2.76 Å and 1/3 at 4.52 Å", "energy_meV_per_magnetic_atom": -51}, {"order": "spins opposed in all of the Fe–Fe pairs at 2.76 Å and none at 4.52 Å", "energy_meV_per_magnetic_atom": -38}, {"order": "spins opposed in 1/3 of the Fe–Fe pairs at 2.76 Å and 1/3 at 4.52 Å", "energy_meV_per_magnetic_atom": -13.7}, {"order": "parallel spins", "energy_meV_per_magnetic_atom": 0}]}, "ground_state": {"method": "r²SCAN", "program": "dft", "energy_above_hull_meV_per_atom": 139}, "notes_on_the_results": {"notes": ["By their coarse meshes of k-points, the list's energies can be several meV off.", "Spins are opposed in 2/3 of the Fe–Fe pairs at 2.76 Å and in 2/3 at 3.70 Å. The spins form alternating (102) layers, 2.1 Å apart.", "This is the lowest state found from 25 collinear starts. The list's distances and energies, per Fe, are from rougher runs with fewer k-points, on one structure close to the final one. With the two compared states relaxed and with the full k-points, this state lies 35 meV per Fe below parallel spins. The list leaves out further states, from +30 up.", "In its magnetic order, a distortion strains the crystal by up to 0.3%, which is averaged out in the structure that is given."]}}